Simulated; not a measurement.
{"formula": "SrB4S7", "space_group": "Pmn2_1", "property": "orbital make-up of the electronic states", "method": {"name": "r²SCAN, with Löwdin's projections of the states", "program": "our DFT code", "known_error": "In our tests on 61 crystals, our DFT code and VASP agreed within 0.05 eV on a centre and 1 point on a share nine times in ten, but another choice of orbitals often changes a share by 10 to 60% of itself, and typically moves a centre by 0.1 eV, or by 0.3 for an early metal's d and 0.7 for a metal's p."}, "notes": ["Our DFT code projects the states on free atoms' orbitals, made orthogonal by Löwdin's method, and our own script averages over energy, so counts and shares are approximate.", "A shell's centre is the mean energy of the middle 80% of its filled states, over all its element's atoms, and its marks are the means around their 10% and 90% points. Its count includes its share of the bonds, so a formally empty shell has one too.", "Energies are from the valence-band top, and states are counted down to −17 eV. A shell may have gaps between its marks, so its centre is a mean and needn't be a level. Weight in a distant band can pull a mark far out, and the centre too.", "The shares of the highest filled and the lowest empty state are means over any states that are degenerate with them. Those within 0.3 eV can differ, since a flatter band nearby can outweigh that state.", "The empty d shell of Sr is projected on for the shares, and not for the counts.", "The d shell of Sr is wide enough to take in part of the neighbours' states, so its weight in the filled states can be too high.", "The remaining notes are on the crystal's structure and ground state.", "The gap in r²SCAN is typically 20 to 30% too narrow, by our tests."], "caution": "Some of these results are doubtful; see the notes after them.", "values": {"filled_shells": {"B 2p": {"electrons_per_atom": 2.3, "centre_eV": null, "lower_mark_eV": null, "upper_mark_eV": -2.2}, "S 3p": {"electrons_per_atom": 4.4, "centre_eV": -3.12, "lower_mark_eV": -7.3, "upper_mark_eV": -0.5}}, "shares_within_0.3_eV_of_the_valence_band_top_percent": {"S 3p": 90, "B 2p": 3, "Sr 4d": 3, "the rest": 4}, "shares_within_0.3_eV_of_the_conduction_band_bottom_percent": {"B 2p": 26, "S 3p": 17, "Sr 4d": 14, "the rest": 42}, "shares_of_the_highest_filled_state_percent": {"S 3p": 90, "B 2p": 4, "Sr 4d": 1, "the rest": 5}, "shares_of_the_lowest_empty_state_percent": {"B 2p": 27, "Sr 4d": 26, "S 3p": 13, "the rest": 33}}, "structure": {"cell": {"a": 13.227, "b": 5.511, "c": 5.321}, "sites": [["Sr", "2a", 0, 0.1918, 0], ["B", "4b", 0.1232, 0.6716, 0.4073], ["B", "4b", 0.248, 0.1755, 0.4263], ["S", "2a", 0, 0.8172, 0.5263], ["S", "4b", 0.1252, 0.337, 0.5013], ["S", "4b", 0.1259, 0.7137, 0.0487], ["S", "4b", 0.2392, 0.8418, 0.549]], "relaxed_in": "r²SCAN", "starting_structure": "a calculated one from the Alexandria database"}, "ground_state": {"method": "r²SCAN", "program": "our DFT code", "energy_above_hull_meV_per_atom": 15, "magnetic_order": "none"}, "notes_on_the_results": {"notes": ["Part of B 2p lies far down, among the s bands, which pull its lower mark down to −13.7 eV, and can pull its centre too, which comes out at −6.76 eV, so neither is given as a value.", "The rest of the states lies in shells that aren't named, such as most elements' outer s, or in no orbital, as between the atoms. At the conduction-band bottom it is so large that the named shells are a poor description. Most metals' empty p shells aren't projected on, so their neighbours' counts and shares take in part of that weight."]}, "run_times": {"this_property": ["Our DFT code, r²SCAN single point with density of states, 2 runs (24 atoms, 75 k-points, 550-point k-mesh for the density of states): 58 to 63 s each on 16 vCPUs (AMD EPYC).", "Of these, the runs added for the analysis of the shells (methods run: r²SCAN) used 15 vCPU-minutes.", "Of these, the runs added for the analysis of the band edges (methods run: r²SCAN) used 17 vCPU-minutes.", "A calculation may also rest on runs that weren't added for it."]}}